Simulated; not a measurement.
{"formula": "Tl2MgO4", "space_group": "Imma", "property": "effective masses", "method": {"name": "r²SCAN without spin–orbit coupling or phonons, as the bare bands' conductivity masses, averaged over each edge's carriers at 300 K", "program": "The DFT code and BoltzTraP2 26.3.1"}, "notes": ["A carrier's mass is the harmonic mean over directions.", "The distance to the next band is the least at one k-point, among the states within 0.1 eV of the edge.", "Coordinates of k are in the reciprocal axes of the conventional cell."], "caution": "Some of these results are doubtful; see the notes after them.", "values": {"electron_mass_mₑ": 0.17, "electron_masses_by_direction_mₑ": {"along c": 0.15, "along b": 0.17, "along a": 0.18}, "electron_density_of_states_mass_mₑ": 0.17, "effective_density_of_conduction_states_at_300_K_per_cm3": 1.7e+18, "conduction_bottom_at": "Γ", "distance_to_the_next_conduction_band_eV": 2.14, "hole_mass_mₑ": 1.9, "hole_masses_by_direction_mₑ": {"along c": 0.99, "along b": 3.0, "along a": 4.0}, "hole_density_of_states_mass_mₑ": 3.5, "effective_density_of_valence_states_at_300_K_per_cm3": 1.6e+20, "valence_top_at": "near k = (0.11, 0, 0)", "distance_to_the_next_valence_band_eV": 0.0}, "structure": {"cell": {"a": 6.416, "b": 6.56, "c": 9.126}, "sites": [["Tl", "4a", 0, 0, 0], ["Tl", "4e", 0, 0.25, 0.6328], ["Mg", "4c", 0.25, 0.25, 0.25], ["O", "8h", 0, 0.033, 0.2454], ["O", "8i", 0.2396, 0.25, 0.0199]], "relaxed_in": "r²SCAN", "starting_structure": "a calculated one from the Alexandria database"}, "ground_state": {"method": "r²SCAN", "program": "dft", "energy_above_hull_meV_per_atom": 33, "magnetic_order": "none"}, "notes_on_the_results": {"notes": ["HSE06 puts the valence top at Γ, so the holes' masses may differ from these.", "The gap of these bands, 0.16 eV, is well under HSE06's with spin–orbit coupling, 0.93, so a light band's mass is probably too light.", "The remaining notes are on the crystal's structure and ground state.", "Learned potentials relaxed some other structures of this formula and put them higher, and DFT didn't calculate them, so one may still be lower.", "In r²SCAN, a gap as narrow as this crystal's is often half the real one, or less."], "on_the_method": {"known_error": "These bands' gap is far from HSE06's, which our tests don't cover, and a light band's mass can then be off by a factor of two or more."}}, "run_times": {"this_property": ["r²SCAN single point with band energies, 2 runs (14 atoms, 5×5×5 k-mesh): 12 s (bands at 1 k-point) and 19 s (bands at 58 k-points) on 4 vCPUs (Intel Xeon).", "r²SCAN single point with band energies, 5 runs (14 atoms, 5×5×5 k-mesh): from 11 s (bands at 97 k-points) to 26 s (bands at 276 k-points) on 16 vCPUs (Intel Xeon), summing to 89 s.", "BoltzTraP2, band interpolation and Boltzmann transport (14 atoms, 5 bands, 658 irreducible k-points): 40 s on 4 vCPUs (AMD EPYC).", "Together these used 28 vCPU-minutes."]}}